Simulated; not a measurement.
{"formula": "SrTaO2N", "space_group": "Pmc2_1", "property": "effective masses", "method": {"name": "r²SCAN without spin–orbit coupling or phonons, as the bare bands' conductivity masses, averaged over each edge's carriers at 300 K", "program": "The DFT code and BoltzTraP2 26.3.1", "known_error": "In our tests against HSE06 with spin–orbit coupling, r²SCAN's mean masses were 8% off for the electrons of 12 semiconductors and 13% off for the holes of nine, which were mostly too light."}, "notes": ["A carrier's mass is the harmonic mean over directions.", "The distance to the next band is the least at one k-point, among the states within 0.1 eV of the edge.", "Spin–orbit coupling on its heavy atoms can change the masses markedly.", "Values are capped at 50 mₑ. A heavier mass is only rough, and the interpolation's noise can make it far too light.", "Coordinates of k are in the reciprocal axes of the conventional cell.", "The remaining notes are on the crystal's structure and ground state.", "The gap in r²SCAN is typically 20 to 30% too narrow, by our tests."], "structure": {"cell": {"a": 3.973, "b": 5.775, "c": 5.77}, "sites": [["Sr", "2a", 0, 0.2352, 0], ["Ta", "2b", 0.5, 0.2665, 0.499], ["O", "2a", 0, 0.2288, 0.4699], ["O", "2b", 0.5, 0.015, 0.2035], ["N", "2b", 0.5, 0.4894, 0.7396]], "relaxed_in": "r²SCAN", "starting_structure": "a calculated one from the Alexandria database"}, "values": {"electron_mass_mₑ": 0.73, "electron_masses_by_direction_mₑ": {"along a": 0.62, "along b": 0.73, "along c": 0.87}, "electron_density_of_states_mass_mₑ": 0.7, "effective_density_of_conduction_states_at_300_K_per_cm3": 1.5e+19, "conduction_bottom_at": "Γ", "distance_to_the_next_conduction_band_eV": 0.29, "hole_mass_mₑ": 0.85, "hole_masses_by_direction_mₑ": {"along c": 0.36, "along b": 1.3, "along a": "over 50"}, "hole_density_of_states_mass_mₑ": 2.2, "effective_density_of_valence_states_at_300_K_per_cm3": 8.1e+19, "valence_top_at": "zone-boundary point k = (0.5, 0, 0)", "distance_to_the_next_valence_band_eV": 0.96}, "ground_state": {"method": "r²SCAN", "program": "dft", "energy_above_hull_meV_per_atom": 0, "magnetic_order": "none"}, "notes_on_the_results": {"notes": ["Holes, whose edge lies at the zone-boundary point k = (0.5, 0, 0): 0.36 mₑ along c, 1.33 along b and 51 along a, with a harmonic mean of 0.85. Their density-of-states mass, with all bands and valleys, is 2.18 mₑ. At the edge's own wavevector, the next band lies 1.05 eV lower. Among the states within 0.1 eV of the edge, that vertical distance falls to about 0.96 eV."]}, "run_times": {"this_property": ["r²SCAN single point with band energies (10 atoms, 72 k-points, bands at 72 k-points): 25 s on 4 vCPUs (Intel Xeon).", "r²SCAN single point with band energies, 5 runs (10 atoms, 72 k-points): from 4 s (bands at 261 k-points) to 13 s (bands at 320 k-points) on 16 vCPUs, summing to 44 s.", "BoltzTraP2, band interpolation and Boltzmann transport (10 atoms, 4 bands, 811 irreducible k-points): 31 s on 4 vCPUs (Intel Xeon).", "Together these used 15 vCPU-minutes."]}}